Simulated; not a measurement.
{"formula": "SiO2", "space_group": "P4_12_12", "property": "barrier to an ion's migration", "of": {"ion": "O", "charge": -2, "mechanism": "interstitial", "path": "the easiest"}, "method": {"name": "a search for hops in the learned potential PET-MAD, which gave no path to be calculated in r²SCAN", "program": "UPET 0.3.1 and ASE 3.30", "known_error": "For insulators' own interstitials we have compared only four barriers with measurements, and plain r²SCAN was 0.2 to 0.4 eV too low for F in three fluorites, and 0.06 for Ag in AgBr."}, "notes": ["Within one search, any second potential only recalculates the energies, with no atom moved, and its figures aren't given here.", "The remaining notes are on the crystal's structure and ground state.", "A real form can lie above another if it is made at high pressure or temperature. DFT can also misrank two forms, as r²SCAN puts rutile above anatase, and hcp Co above bcc.", "The gap in r²SCAN is typically 20 to 30% too narrow, by our tests."], "caution": "The crystal's structure or ground state is in some doubt; see the notes after the results.", "structure": {"cell": {"a": 4.984, "c": 6.926}, "sites": [["Si", "4a", 0.1982, 0.1982, 0], ["O", "8b", 0.1081, 0.7616, 0.4309]], "relaxed_in": "r²SCAN", "starting_structure": "a measured one from the Crystallography Open Database"}, "values": {"barrier_eV": null}, "ground_state": {"method": "r²SCAN", "program": "dft", "energy_above_hull_meV_per_atom": 7, "magnetic_order": "none"}, "notes_on_the_results": {"notes": ["No barrier is given, since in the learned potential PET-MAD the atoms round the interstitial rearrange too far for it to be followed from site to site, which can be a sign that the crystal itself is unstable. That rests on structures that the potential relaxed and DFT didn't.", "The remaining notes are on the crystal's structure and ground state.", "The crystal lies 7 meV per atom above another structure of this formula, a measured one (COD 9005017) in space group P3_221."]}, "run_times": {"this_property": ["The learned potential PET-MAD, relaxations and nudged elastic bands for an interstitial's hops, unfinished (49 atoms): 82 s on 16 vCPUs (Intel Xeon)."]}}